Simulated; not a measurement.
{"formula": "La3Rh3Ga8", "space_group": "C2/m", "property": "Bader charges", "method": {"name": "r²SCAN, with Bader's analysis of the density", "program": "our DFT code", "known_error": "In our tests on over 100 crystals, our DFT code's and VASP's mean charges of an element differed by 0.01 e in the median, and by about 0.3 e at most, in perchlorates, where our DFT code's match a calculation with all the electrons."}, "notes": ["Sites are numbered by element in the order of the structure's list, and are given only where an element's atoms differ by 0.05 e or more.", "A Bader charge is not an oxidation state: in a salt it's usually smaller, and in an alloy it also counts how the atoms share the space.", "Our own script averages the atoms' charges, and gives any maximum of the density on a bond between two like atoms of a non-metal or metalloid to those atoms.", "Electrons between the atoms, as in an electride, count as an atom's unless the density has a maximum there."], "structure": {"cell": {"a": 16.06, "b": 4.467, "c": 8.839, "beta": 121.91}, "sites": [["La", "2a", 0, 0, 0], ["La", "4i", 0.2892, 0, 0.3102], ["Rh", "2c", 0, 0, 0.5], ["Rh", "4i", 0.3299, 0, 0.9957], ["Ga", "4i", 0.1298, 0, 0.4173], ["Ga", "4i", 0.143, 0, 0.8485], ["Ga", "4i", 0.3522, 0, 0.7328], ["Ga", "4i", 0.4887, 0, 0.3148]], "relaxed_in": "r²SCAN", "starting_structure": "a calculated one from the Alexandria database"}, "values": {"mean_charges_e": {"La": 1.43, "Rh": -1.03, "Ga": -0.15}, "charges_of_unlike_sites_e": {"La1": 1.48, "La2": 1.4, "Rh1": -0.99, "Rh2": -1.05, "Ga1": -0.35, "Ga2": 0.11, "Ga3": -0.45, "Ga4": 0.09}, "mean_basin_volumes_Å3": {"La": 21.2, "Rh": 21.4, "Ga": 17.7}}, "ground_state": {"method": "r²SCAN", "program": "our DFT code", "energy_above_hull_meV_per_atom": 77, "magnetic_order": "none"}, "run_times": {"this_property": ["Our DFT code, r²SCAN single point with Bader charges (14 atoms, 324 k-points): 33 s on 16 vCPUs (Intel Xeon)."]}}